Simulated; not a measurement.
{"formula": "Zr2O3", "space_group": "Pnma", "property": "refractive index and optical absorption", "method": {"name": "r²SCAN by independent particles, moved to HSE06's gap, without excitons, local fields, phonons or spin–orbit coupling", "program": "dft", "known_error": "In our tests on 54 crystals with direct gaps over 1.2 eV, it missed the refractive index measured below the gap by 3% on average, while Abbe numbers were about a quarter too high, and absorption near the edge was often only half the measured."}, "notes": ["Coordinates of k are in the reciprocal axes of the conventional cell."], "caution": "The crystal's structure or ground state is in some doubt; see the notes after the results.", "values": {"refractive_index_at_long_wavelengths": 3.28, "electronic_permittivity": 10.8, "refractive_index_at_589_nm": 3.77, "refractive_index_at_589_nm_by_polarisation": {"along a": 3.22, "along b": 4.47, "along c": 3.58}, "birefringence_at_long_wavelengths": 0.795, "birefringence_at_589_nm": 1.243, "abbe_number": null, "onset_of_direct_absorption_at_1_per_μm_eV": 1.28, "onset_above_band_gap_eV": 0.61, "onset_of_direct_absorption_at_10_per_μm_eV": 1.78, "direct_absorption_at_589_nm_per_μm": 41, "efficiency_of_an_ideal_solar_cell_0.5_μm_thick_by_direct_absorption_percent": 15.0}, "structure": {"cell": {"a": 8.327, "b": 3.063, "c": 8.753}, "sites": [["Zr", "4c", 0.0284, 0.25, 0.1834], ["Zr", "4c", 0.195, 0.25, 0.521], ["O", "4c", 0.1265, 0.25, 0.9481], ["O", "4c", 0.296, 0.25, 0.192], ["O", "4c", 0.4412, 0.25, 0.8795]], "relaxed_in": "r²SCAN", "starting_structure": "a guess, made by putting other elements into another crystal's structure, and relaxing or resizing it with learned potentials"}, "ground_state": {"method": "r²SCAN", "program": "dft", "energy_above_hull_meV_per_atom": 49, "magnetic_order": "none"}, "notes_on_the_results": {"notes": ["Every transition is moved up by 0.37 eV, which makes the least direct gap 0.85 eV, as in HSE06. The band gap in HSE06 is 0.67 eV, and without phonons nothing is absorbed between the two.", "The transition across r²SCAN's least direct gap, at a point near k = (0, 0.25, 0), is weak: its Kane energy 2|p|²/m is 0.05 eV, as a mean over polarisations (0.00 along a, 0.00 along b and 0.15 along c). The first transition at that point whose mean Kane energy is 1 eV or more lies 0.99 eV higher.", "Direct absorption that is under 1 per μm, but can still matter in a thick piece, begins at the least direct gap of 0.85 eV.", "Some polarisation reaches 1 per μm at 0.89 eV, and at 1.65 eV all of them do, a spread of 0.77 eV. By axis, it is first reached at 1.65 eV along a, 1.35 eV along b and 0.89 eV along c.", "Up to 8 eV, the mean ε₂, smoothed, has peaks of 14 at 2.0 eV and 6.7 at 4.2 eV.", "Light of 589 nm lies above the direct gap, so the index there is the real part of a complex one, which we haven't tested and which can change fast with the wavelength. The mean index doesn't rise from 656 nm to 486, where it is 4.56 and 2.80, so it has no Abbe number.", "Sunlight (AM1.5G) offers 61.1 mA/cm² above the band gap of 0.67 eV, of which a film 500 nm thick on a mirror, with no reflection at its front, absorbs 42.1 by direct transitions. With only the radiative loss of a perfect absorber with that gap, a film's efficiency would be 15.0%.", "The onsets share the error of HSE06's gap. In our tests on 27 semiconductors to which it gave under 1 eV, HSE06 missed the measured gap by 0.2 eV on average.", "The remaining notes are on the crystal's structure and ground state.", "In r²SCAN, a gap as narrow as this crystal's is often half the real one, or less."]}, "run_times": {"this_property": ["HSE06 single point with band energies (20 atoms, 108 k-points, bands at 7 k-points): 45 s on 16 vCPUs (AMD EPYC).", "r²SCAN single point with independent-particle optics, 2 runs (20 atoms, 144 k-points): 30 s (1 k-point for the optics, 63 empty bands) and 17 min (93 empty bands) on 4 vCPUs (AMD EPYC).", "Together these used 83 vCPU-minutes."]}}